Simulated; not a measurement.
{"formula": "Rb4Mg3F10", "space_group": "I4/mmm", "property": "Bader charges", "method": {"name": "r²SCAN, with Bader's analysis of the density", "program": "our DFT code", "known_error": "In our tests on over 100 crystals, our DFT code's and VASP's mean charges of an element differed by 0.01 e in the median, and by about 0.3 e at most, in perchlorates, where our DFT code's match a calculation with all the electrons."}, "notes": ["A Bader charge is not an oxidation state: in a salt it's usually smaller, and in an alloy it also counts how the atoms share the space.", "Our own script averages the atoms' charges, and gives any maximum of the density on a bond between two like atoms of a non-metal or metalloid to those atoms.", "The remaining notes are on the crystal's structure and ground state.", "The gap of a halide in r²SCAN is typically 25 to 35% too narrow, by our tests."], "structure": {"cell": {"a": 4.057, "c": 30.031}, "sites": [["Rb", "4e", 0, 0, 0.2965], ["Rb", "4e", 0, 0, 0.4323], ["Mg", "2a", 0, 0, 0], ["Mg", "4e", 0, 0, 0.1353], ["F", "4c", 0, 0.5, 0], ["F", "4e", 0, 0, 0.0676], ["F", "4e", 0, 0, 0.2016], ["F", "8g", 0, 0.5, 0.1354]], "relaxed_in": "r²SCAN", "starting_structure": "a calculated one from the Alexandria database"}, "values": {"mean_charges_e": {"Rb": 0.89, "Mg": 1.8, "F": -0.9}, "mean_basin_volumes_Å3": {"Rb": 22.5, "Mg": 4.6, "F": 14.3}}, "ground_state": {"method": "r²SCAN", "program": "our DFT code", "energy_above_hull_meV_per_atom": 0, "magnetic_order": "none"}, "run_times": {"this_property": ["Our DFT code, r²SCAN single point with Bader charges (17 atoms, 243 k-points): 30 s on 4 vCPUs (Intel Xeon)."]}}